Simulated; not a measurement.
{"formula": "ScV6Sn4", "space_group": "R-3m", "property": "magnetic ordering temperature, exchange couplings and magnons", "method": {"name": "r²SCAN linear response, with a classical Monte Carlo", "program": "The DFT code and UppASD 6.0.2"}, "notes": ["The spins are turned slightly, with all the electrons free to relax, and the energy is mapped on E = −Σ J e·e over pairs of unit vectors, so a positive J favours parallel spins.", "The response is on a k-mesh of 486 points, with 122 empty bands and a smearing of 0.1 eV.", "The model leaves out anisotropy, which can hold a collinear order against a small gain.", "The Curie–Weiss temperature is much rougher than an ordering temperature, and can have the wrong sign where couplings compete.", "A coupling's neighbours are the number of such pairs that an atom of its first site has, on average.", "The values leave out spin–orbit coupling.", "The remaining notes are on the crystal's structure and ground state.", "r²SCAN can give a metal moments that are too large, or that the real one lacks, and can choose the wrong order."], "caution": "Some of these results are doubtful; see the notes after them.", "values": {"neel_temperature_K": null, "mean_field_temperature_K": null, "curie_weiss_temperature_K": 2020, "model_keeps_the_order": false, "magnon_bandwidth_meV": null, "mean_spins_with_what_they_induce_μB": {"V": 0.89}, "chief_couplings": [{"pair": "V–V", "distance_Å": 2.53, "neighbours": 1, "spins": "opposed", "J_meV": 13.4}, {"pair": "V–V", "distance_Å": 3.0, "neighbours": 1, "spins": "opposed", "J_meV": -32.6}, {"pair": "V–V", "distance_Å": 3.0, "neighbours": 1, "spins": "opposed", "J_meV": 15.2}, {"pair": "V–V", "distance_Å": 3.92, "neighbours": 1, "spins": "parallel", "J_meV": 42.6}, {"pair": "V–V", "distance_Å": 4.24, "neighbours": 2, "spins": "parallel", "J_meV": 14.5}, {"pair": "V–V", "distance_Å": 4.65, "neighbours": 1, "spins": "parallel", "J_meV": 25.9}, {"pair": "V–V", "distance_Å": 4.79, "neighbours": 2, "spins": "opposed", "J_meV": 40.9}, {"pair": "V–V", "distance_Å": 5.53, "neighbours": 2, "spins": "parallel", "J_meV": 59.0}, {"pair": "V–V", "distance_Å": 5.53, "neighbours": 4, "spins": "parallel", "J_meV": 7.0}, {"pair": "V–V", "distance_Å": 7.04, "neighbours": 1, "spins": "parallel", "J_meV": 18.2}, {"pair": "V–V", "distance_Å": 7.04, "neighbours": 1, "spins": "parallel", "J_meV": 0.9}]}, "structure": {"cell": {"a": 5.529, "c": 21.794}, "sites": [["Sc", "3a", 0, 0, 0], ["V", "18h", 0.1524, 0.8476, 0.4399], ["Sn", "6c", 0, 0, 0.1284], ["Sn", "6c", 0, 0, 0.3295]], "relaxed_in": "r²SCAN", "starting_structure": "a calculated one from the Open Quantum Materials Database"}, "ground_state": {"method": "r²SCAN", "program": "dft", "energy_above_hull_meV_per_atom": 31, "magnetic_order": "antiferromagnetic"}, "notes_on_the_results": {"notes": ["With all its spins parallel, the crystal lies 40 meV per spin above this order in r²SCAN, which is far more than in the model. So its spins don't follow the model, and none of these values can be relied on.", "In this calculation it is a metal.", "All of one atom's couplings add up to: V +105 meV. In such a sum each counts as positive where it favours this order. The model fades them out between 7 and 14 Å, and each sum is of the faded ones, though the chief couplings are given whole. Couplings that aren't listed change these sums markedly. Pairs that the crystal's symmetry relates have different couplings in this order, which no Heisenberg model on a rigid lattice would give. One cause may be that the order strains the cell, so that the pairs' lengths differ from those listed by up to 0.11 Å. The couplings are therefore averaged, and then add up to: V +105 meV. In the model, parallel spins lie 209 meV per spin below this order, with the structure held.", "Cooled in UppASD, the model ends in another collinear order, 210 meV per spin below this order. That gain is 80.0% of the cooled state's energy. In that state the V–V pairs at 3.00 Å that are opposed in this order have a mean cosine of +1.00, and the V–V pairs at 4.79 Å that are opposed in this order have a mean cosine of +1.00. That is for the averaged couplings. With those that were calculated, a small turn lowers this order's energy markedly, so a canted state or another order may lie lower.", "In a classical Monte Carlo (UppASD) the cooled state orders at 1800 K, against 2020 K in mean field. Since that state isn't the collinear order that was calculated, neither of its temperatures is given as a value. Couplings from small turns may not hold so far from the calculated order, so they suggest only that turning some spins would lower it. Moments this small change their size as they turn, which the model leaves out, so the temperatures may be wrong by a factor of two or more.", "The remaining notes are on the crystal's structure and ground state.", "In its magnetic order, a distortion strains the crystal by up to 1.1% and shifts atoms by up to 0.08 Å, which is averaged out in the structure that is given."]}, "run_times": {"this_property": ["r²SCAN single point (11 atoms, 75 k-points, spin-polarised, light settings): 8 s on 16 vCPUs (AMD EPYC).", "r²SCAN single point with exchange couplings (11 atoms, 486 k-points, spin-polarised): 2.0 h on 16 vCPUs (AMD EPYC).", "UppASD, classical Heisenberg Monte Carlo temperature scan with the model's ground state (4 spins and 466 couplings per cell, supercells of some thousands of spins): 45 s on 16 vCPUs (AMD EPYC).", "Together these used 32 vCPU-hours."]}}